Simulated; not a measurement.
{"formula": "Ca2LaAg3", "space_group": "Cmmm", "property": "optical response and colour of a metal", "method": {"name": "r²SCAN", "program": "dft", "known_error": "In our tests on 21 metals, its reflectance near 633 nm missed the measured one by 4 percentage points in the median, but by 19 to 28 in copper, TiN and AuAl₂, and in an earlier test by 38 in VN."}, "notes": ["The spectrum is that of independent particles, without local fields or spin–orbit coupling. The free electrons' damping isn't calculated, but taken as 0.1 eV. The transitions between bands are smeared by 0.1 eV, and their lifetimes, which would smooth peaks and dips, are left out.", "A reflectance is a flat surface's at normal incidence, and the colour is that of its mirror reflection in daylight. They and ε are means over polarisations. The film is free-standing and has that mean ε, and the sunlight is AM1.5G. The sphere is far smaller than the wavelength, and a value for a range is a mean over photon energy. The dip is the lowest clear local minimum from 390 to 750 nm, and its place is only rough.", "r²SCAN puts the filled d bands of Ag too high, so any transitions from them begin too low, in a true metal by some tenths of an eV. r²SCAN misplaces the f levels of La, so the transitions from or to them are unreliable.", "The lowest plasmon is taken as the first energy at which ε₁ rises through zero with an ε₂ under 2, or under 5 if that zero is sharp. The strongest peak of energy loss can lie far higher. Over 8 eV ε₁ often grazes zero, so the plasmon can be many eV wide, and another zero could have counted. Its energy hasn't been tested against measurement."], "values": {"unscreened_plasma_energy_of_free_electrons_eV": 4.43, "least_unscreened_plasma_energy_over_polarisations_eV": 3.74, "polarisation_of_plasmon_and_onset": "along c", "lowest_plasmon_eV": 10.31, "interband_onset_eV": null, "reflectance_percent": {"450 nm": 47, "550 nm": 47, "633 nm": 53, "650 nm": 56}, "permittivity_at_633_nm": {"ε1": -4.6, "ε2": 7.6}, "dip_in_reflectance": {"wavelength_nm": 560, "reflectance_percent": 46}, "interband_ε2": {"0.5 eV": 79, "0.75 eV": 36, "1 eV": 19, "1.25 eV": 11, "1.5 eV": 7.0, "2 eV": 7.3, "3 eV": 5.6, "5 eV": 4.4}, "plasmonic_quality_−ε1/ε2_at_633_nm": 0.6, "colour_CIELAB": {"L*": 75, "a*": 1, "b*": 1, "C*": 2}, "sunlight_absorbed_by_an_opaque_piece_percent": 35, "daylight_through_a_10_nm_film_percent": 45, "width_of_hyperbolic_range_eV": 0.0, "absorption_of_a_small_sphere_in_water_um2_per_um3": {"400 to 700 nm": 36, "700 to 1350 nm": 7.9}, "mean_interband_ε2_from_800_to_2500_nm": 25}, "structure": {"cell": {"a": 5.308, "b": 15.863, "c": 3.691}, "sites": [["Ca", "4i", 0, 0.3313, 0], ["La", "2a", 0, 0, 0], ["Ag", "2c", 0.5, 0, 0.5], ["Ag", "4j", 0, 0.1675, 0.5]], "relaxed_in": "r²SCAN", "starting_structure": "a calculated one from the Alexandria database"}, "ground_state": {"method": "r²SCAN", "program": "dft", "energy_above_hull_meV_per_atom": 25, "magnetic_order": "none"}, "notes_on_the_results": {"notes": ["The free electrons' plasma energy is 4.43 eV (4.6 along a, 3.7 along b and 4.9 along c). The plasmon is given for light polarised along c, where the crystal conducts best. That polarisation's ε₁ first rises through zero at 3.69 eV, but with an ε₂ of 3.6 that is too damped to count as a plasmon. With such a loss a zero counts only if its width is under a fifth of its energy, and this one's width is 1.55 eV. The lowest zero that is sharp, or has little loss, is the plasmon at 10.31 eV.", "Up to 8 eV, the mean ε₂ of the transitions between bands has local peaks of 9.1 at 2.3 eV and 5.8 at 4.6 eV. For light polarised along c, the ε₂ of the transitions between bands is already over 1 at 0.3 eV, the lowest energy that is looked at, so no onset is given. A clear window, in which it stays under 1 just above the plasmon, is looked for only where the plasmon lies under 5 eV.", "At 633 nm, by axis, ε is −2.2 + 6.3i along a, −5.9 + 8.2i along b and −5.7 + 8.4i along c. Depending on the polarisation, it reflects 44% along a, 59% along b and 58% along c, a contrast of 15 points.", "Between 0.5 and 5 eV, a small sphere of it in water absorbs with its most prominent peak at 3.39 eV, where its cross-section for each volume is 69 μm² per μm³ and ε is −1.9 + 4.0i for the polarisation that absorbs most. By 5 eV that cross-section has risen further, to 86. The sphere's plasmon needs ε₁ near −3.5 and a small ε₂.", "From 5.24 eV to 5.96 eV, ε₁ is negative for one polarisation and positive for another, and that is the widest of several such stretches. But to count as hyperbolic it has to be larger in size than ε₂ in both, and no such range is 0.05 eV wide. Within that stretch it comes nearest at 5.79 eV, where ε is −0.13 + 4.2i along a, 0.40 + 4.3i along b and −0.38 + 4.2i along c."]}, "run_times": {"this_property": ["r²SCAN single point with independent-particle optics (6 atoms, 384 k-points, 192-point k-mesh for the optics, 112 bands, k·p interpolation between the k-points): 64 s on 4 vCPUs (Intel Xeon)."]}}